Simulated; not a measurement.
{"formula": "BiGaTeO6", "space_group": "P312", "property": "Seebeck coefficient against doping and temperature", "of": {"carriers": "electrons"}, "method": {"name": "Boltzmann equation at a constant relaxation time, on r²SCAN's bands with spin–orbit coupling", "program": "The DFT code and BoltzTraP2 26.3.1"}, "notes": ["BoltzTraP2 interpolated the bands from 138 k-points that symmetry leaves distinct, and misses further points near the edges by about 1 meV.", "Each mass is that of one parabolic band with as many electrons and the same conductivity or Seebeck coefficient.", "The values without an axis are for grains of all orientations side by side.", "While one sign of carrier conducts, the coefficient depends on how the relaxation time changes with energy, and not on its length. The second set of values has scattering in proportion to the density of states, which in doped crystals missed measurements by more, nearly always falling short, and sometimes had the wrong sign.", "Doping only moves the Fermi level in the static crystal's bands, which is crude at 10²¹ per cm³. Phonon drag and polarons are left out, and whether the crystal can be so doped or so heated isn't calculated.", "The remaining notes are on the crystal's structure and ground state.", "With spin–orbit coupling a gap in r²SCAN is usually too narrow, so it needn't be nearer the real one than the gap without."], "caution": "Some of these results are doubtful; see the notes after them.", "values": {"net_doping_per_cm3": [1e+18, 1e+19, 1e+20, 1e+21], "seebeck_coefficient_microvolt_per_K": {"300 K": [-450, -258, -112, -36], "600 K": [-566, -370, -192, -70], "900 K": [-633, -436, -247, -97]}, "seebeck_coefficient_with_scattering_by_density_of_states_microvolt_per_K": {"300 K": [-381, -192, -55, -3], "600 K": [-482, -287, -116, -19], "900 K": [-546, -349, -165, -38]}, "seebeck_coefficient_by_axis_microvolt_per_K": {"a": {"300 K": [-449, -258, -112, -34], "600 K": [-564, -368, -190, -65], "900 K": [-630, -432, -243, -91]}, "c": {"300 K": [-451, -260, -113, -41], "600 K": [-569, -373, -195, -77], "900 K": [-639, -442, -254, -107]}}, "conductivity_over_relaxation_time_1e18_per_ohm_m_s": {"300 K": [0.042, 0.41, 3.9, 30], "600 K": [0.039, 0.38, 3.7, 29], "900 K": [0.035, 0.35, 3.4, 27]}, "conductivity_over_relaxation_time_by_axis_1e18_per_ohm_m_s": {"a": {"300 K": [0.04, 0.39, 3.7, 28], "600 K": [0.036, 0.36, 3.5, 26], "900 K": [0.033, 0.33, 3.1, 24]}, "c": {"300 K": [0.046, 0.46, 4.4, 36], "600 K": [0.043, 0.43, 4.2, 35], "900 K": [0.04, 0.4, 3.9, 34]}}, "fermi_level_above_the_conduction_band_bottom_eV": {"300 K": [-0.07, 0.0, 0.1, 0.34], "600 K": [-0.2, -0.08, 0.07, 0.33], "900 K": [-0.36, -0.18, 0.02, 0.3]}, "conductivity_mass_in_electron_masses": {"300 K": [0.68, 0.68, 0.72, 0.93], "600 K": [0.73, 0.73, 0.76, 0.97], "900 K": [0.8, 0.8, 0.83, 1.0]}, "seebeck_mass_in_electron_masses": {"300 K": [0.71, 0.73, 0.89, 1.2], "600 K": [0.88, 0.89, 0.96, 1.2], "900 K": [0.99, 0.99, 1.0, 1.2]}, "highest_power_factor_over_relaxation_time_1e10_W_per_m_K2_s": {"300 K": 5.1, "600 K": 16, "900 K": 28}, "doping_at_that_power_factor_per_cm3": {"300 K": 2e+20, "600 K": 4e+20, "900 K": 5e+20}, "seebeck_coefficient_at_that_power_factor_microvolt_per_K": {"300 K": -90, "600 K": -115, "900 K": -136}, "with_a_coefficient_of_at_least_100_microvolt_per_K": {"highest_power_factor_over_relaxation_time_1e10_W_per_m_K2_s": {"300 K": 5.0}, "doping_at_that_power_factor_per_cm3": {"300 K": 1e+20}, "seebeck_coefficient_at_that_power_factor_microvolt_per_K": {"300 K": -102}}, "gap_of_these_bands_eV": 2.31}, "structure": {"cell": {"a": 5.163, "c": 5.01}, "sites": [["Bi", "1a", 0, 0, 0], ["Ga", "1d", "1/3", "2/3", 0.5], ["Te", "1f", "2/3", "1/3", 0.5], ["O", "6l", 0.3741, 0.0073, 0.2854]], "relaxed_in": "r²SCAN", "starting_structure": "a calculated one from the Open Quantum Materials Database"}, "ground_state": {"method": "r²SCAN", "program": "dft", "energy_above_hull_meV_per_atom": 0, "magnetic_order": "none"}, "notes_on_the_results": {"notes": ["The bands have a gap of 2.31 eV, against a gap of 2.84 eV without spin–orbit coupling.", "Within 0.3 eV of their bottom, the conduction bands have minima at a point near k = (0.33, 0.33, 0.22) (2 valleys, with one spin) and at A (one valley, 0.09 eV higher). Here k is in the reciprocal axes of the conventional cell. Valleys with a barrier of under 15 meV between them count as one. Where the coupling parts the spins, a valley that is named for a point may lie beside it.", "The highest power factor is sought among the dopings of 10¹⁷ to 10²¹ per cm³ that give the coefficient the carriers' own sign, and leave the Fermi level within 0.5 eV of the gap. At 300 K its coefficient is under 100 μV/K in size, so the carriers' own conduction of heat would leave a poor thermoelectric.", "The remaining notes are on the crystal's structure and ground state.", "Without spin–orbit coupling, a wide gap in r²SCAN of an oxide of Bi is typically within about 10% of the measured edge of absorption."], "on_the_method": {"known_error": "In our only tests with gaps over 1 eV in r²SCAN, on three oxides and TiCoSb, whose gaps reach 2.2 eV, it fell short of all 14 measured coefficients, typically by a third."}}, "run_times": {"this_property": ["r²SCAN+SOC single point with band energies, 2 runs (9 atoms, 96 k-points): 17 s (bands at 52 k-points) and 19 s (bands at 112 k-points) on 16 vCPUs (AMD EPYC).", "r²SCAN+SOC single point with band energies (9 atoms, 96 k-points, bands at 6 k-points): 16 s on 4 vCPUs (AMD EPYC).", "BoltzTraP2, band interpolation and Boltzmann transport (9 atoms, 6 bands, 138 irreducible k-points): 9 s on 4 vCPUs (Intel Xeon).", "BoltzTraP2, band interpolation and search for valleys (9 atoms, 6 bands, 138 irreducible k-points): 4 s on 4 vCPUs (Intel Xeon).", "Together these used 12 vCPU-minutes."]}}